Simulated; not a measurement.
{"formula": "Na2Se", "space_group": "Fm-3m", "property": "the gap, split-off energies, and Rashba and valley splittings of an insulator", "method": {"name": "a study of the band edges with spin–orbit coupling, starting from the crystal as relaxed in r²SCAN+rVV10", "program": "dft", "settings": {"functional": "r2SCAN"}, "run_in": "r²SCAN with spin–orbit coupling", "as_run": ["The DFT code calculated the crystal again in r²SCAN with spin–orbit coupling, self-consistently and with no atom moved."], "in_general": "The DFT code finds the band edges self-consistently with spin–orbit coupling, on the ground state's structure. A Rashba or other linear coefficient is half the slope at which the spins' branches part, from where time reversal joins them. In r²SCAN, split-off energies lie typically 5% under the measurements in Carrier and Wei (arXiv:cond-mat/0403409). One giant Rashba splitting matches Sakano's photoemission (arXiv:1205.3005). The gaps are too narrow. The DFT code gives the levels and spins. Our own scripts take their differences and slopes, and take the crystal field out of a split-off energy by Hopfield's model."}, "notes": ["The DFT code calculated the crystal again in r²SCAN with spin–orbit coupling, self-consistently and with no atom moved.", "The crystal has an inversion, which with time reversal keeps every level twofold, so no band's spins are split."], "structure": {"cell": {"a": 6.751}, "sites": [["Na", "8c", 0.25, 0.25, 0.25], ["Se", "4a", 0, 0, 0]], "relaxed_in": "r²SCAN+rVV10", "starting_structure": "a measured one from the Crystallography Open Database"}, "values": {"band_gap_with_spin–orbit_coupling_in_r²SCAN_in_eV": 2.6, "split-off_energy_of_the_valence_edge_in_r²SCAN_in_eV": 0.34, "spin_splitting_at_the_valence_edge_in_r²SCAN_in_meV": 0, "linear_coefficient_of_the_valence_edge's_spin_splitting_in_r²SCAN_in_eV_Å": 0, "share_of_Rashba's_pattern_in_the_valence_edge's_spins_in_r²SCAN_in_%": 0, "share_of_the_valence_edge's_spins_on_one_axis_in_r²SCAN_in_%": null, "overall_share_of_the_valence_edge's_spins_on_one_axis_in_r²SCAN_in_%": null, "split-off_energy_of_the_conduction_edge_in_r²SCAN_in_eV": null, "spin_splitting_at_the_conduction_edge_in_r²SCAN_in_meV": 0, "linear_coefficient_of_the_conduction_edge's_spin_splitting_in_r²SCAN_in_eV_Å": 0, "share_of_Rashba's_pattern_in_the_conduction_edge's_spins_in_r²SCAN_in_%": 0, "share_of_the_conduction_edge's_spins_on_one_axis_in_r²SCAN_in_%": null, "overall_share_of_the_conduction_edge's_spins_on_one_axis_in_r²SCAN_in_%": null, "valley_splitting_of_the_valence_edge_in_r²SCAN_in_meV": 0}, "notes_on_the_results": {"notes": ["Band gap with the coupling: 2.60 eV, direct, at Γ, against 2.71 eV without it.", "Without the coupling, the valence edge at Γ is a threefold level. With it, the edge there is fourfold, counting spins, and a twofold level lies 340 meV lower, which is the split-off energy.", "Without the coupling, the conduction edge isn't a threefold level that lies clear of the other bands, so it gets no split-off energy."]}, "run_times": {"this_calculation": ["r²SCAN single point, 2 runs (3 atoms): 1 s (5×5×5 k-mesh) and 2 s (8×8×8 k-mesh) on 4 vCPUs.", "r²SCAN single point with band energies, 2 runs (3 atoms, 5×5×5 k-mesh): 2 s (bands at 47 k-points) and 2 s (bands at 9 k-points) on 4 vCPUs (Intel Xeon).", "r²SCAN+SOC single point with band energies (3 atoms, 5×5×5 k-mesh, with a search for the band edges over many further k-points): 9 s on 4 vCPUs (Intel Xeon).", "Together these used 64 vCPU-seconds."]}}